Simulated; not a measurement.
{"formula": "Ra3Mn2O8", "space_group": "R-3m", "property": "refractive index and optical absorption", "method": {"name": "r²SCAN+U by independent particles, moved to HSE06's gap, without excitons, local fields, phonons or spin–orbit coupling", "program": "dft", "known_error": "We have no test on magnets, and in our tests on 54 other crystals with direct gaps over 1.2 eV, it missed the refractive index measured below the gap by 3% on average."}, "notes": ["In a magnet one shift for all transitions is crude, and those within an ion's own shell, which colour many such crystals, are missing.", "The onsets share the error of HSE06's gap. In our tests on 44 magnetic insulators of 3d metals, HSE06 missed the measured gap, mostly an edge of absorption, by 0.7 eV on average, and was usually too wide.", "Coordinates of k are in the reciprocal axes of the conventional cell.", "The remaining notes are on the crystal's structure and ground state.", "Nearly all the compounds of Ra from which the hull is built are copies of like elements' compounds, so a missing competing phase is likelier than usual.", "In our tests on oxides, the gap in r²SCAN with a U missed measured ones by 0.5 eV on average, and was about as often too wide as too narrow.", "r²SCAN+U can choose the wrong magnetic order, or give one to a crystal that really has none."], "structure": {"cell": {"a": 5.837, "c": 22.016}, "sites": [["Ra", "3a", 0, 0, 0], ["Ra", "6c", 0, 0, 0.2078], ["Mn", "6c", 0, 0, 0.4074], ["O", "6c", 0, 0, 0.3313], ["O", "18h", 0.1579, 0.8421, 0.5662]], "relaxed_in": "r²SCAN+U (U = 1.7 eV on Mn)", "starting_structure": "a guess, made by putting other elements into another crystal's structure, with its cell estimated from like compounds, by learned potentials and a fit to DFT's volumes"}, "values": {"refractive_index_at_long_wavelengths": 2.0, "electronic_permittivity": 4.0, "refractive_index_at_589_nm": 2.06, "refractive_index_at_589_nm_by_polarisation": {"across c": 2.05, "along c": 2.08}, "birefringence_at_long_wavelengths": 0.03, "birefringence_at_589_nm": 0.034, "abbe_number": 22, "onset_of_direct_absorption_at_1_per_μm_eV": 3.54, "onset_above_band_gap_eV": 0.04, "onset_of_direct_absorption_at_10_per_μm_eV": 3.81, "direct_absorption_at_589_nm_per_μm": 0, "efficiency_of_an_ideal_solar_cell_0.5_μm_thick_by_direct_absorption_percent": 1.1}, "ground_state": {"method": "r²SCAN+U", "program": "dft", "energy_above_hull_meV_per_atom": 1, "magnetic_order": "antiferromagnetic"}, "notes_on_the_results": {"notes": ["Every transition is moved up by 1.37 eV, which makes the least direct gap 3.54 eV, as in HSE06. The band gap in HSE06 is 3.50 eV, and without phonons nothing is absorbed between the two.", "The transition across r²SCAN+U's least direct gap, at a point near k = (0, 0.53, 0.22), is weak: its Kane energy 2|p|²/m is 0.08 eV, as a mean over polarisations (0.12 across c and 0.00 along c). No transition at that point up to 3.0 eV higher has a mean Kane energy of 1 eV.", "The polarisations' onsets lie close together: their spread, from where one reaches 1 per μm to where all do, is 0.07 eV.", "Up to 11 eV, the mean ε₂, smoothed by 0.1 eV, has 6 peaks, of which the lowest in energy and the most prominent are 1.7 at 4.0 eV, 4.5 at 6.4 eV, 4.7 at 7.5 eV and 5.3 at 8.5 eV."]}, "run_times": {"this_property": ["HSE06 single point with band energies (13 atoms, 36 k-points, bands at 4 k-points, spin-polarised): 25 s on 32 vCPUs (AMD EPYC).", "r²SCAN+U single point with independent-particle optics, 2 runs (13 atoms, 196 k-points, spin-polarised): 2.4 min (1 k-point for the optics, 45 empty bands) and 30 min (70 empty bands, k·p interpolation between the k-points) on 4 vCPUs (Intel Xeon).", "Together these used 2.4 vCPU-hours."]}}